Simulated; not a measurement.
{"formula": "SrSi", "space_group": "Immm", "property": "electric field gradients and quadrupole couplings", "method": {"name": "r²SCAN", "program": "dft", "known_error": "These runs use the DFT code's usual PAW data, as the ground state did."}, "notes": ["The gradients are for atoms at rest. Vzz is the tensor's principal value of largest size. A coupling is the size of eQVzz/h, for the isotope's tabulated quadrupole moment Q (Stone, IAEA, INDC(NDS)-0833, 2021). A site's number counts its element's sites in the structure's order.", "The gradients are those of the magnetic state, whose order, uneven filling of the orbitals or slight distortion can give a site a gradient or an asymmetry that the structure's symmetry forbids. Where it makes a site's atoms differ, the largest is given. An NQR line leaves out the hyperfine field of that order, which would split it.", "The remaining notes are on the crystal's structure and ground state.", "A real form can lie above another if it is made at high pressure or temperature. DFT can also misrank two forms, as r²SCAN puts rutile above anatase, and hcp Co above bcc.", "r²SCAN can give a metal moments that are too large, or that the real one lacks, and can choose the wrong order."], "caution": "Some of these results are doubtful; see the notes after them.", "values": {"sites": {"Sr1": {"Vzz_1e21_V_per_m2": 1.01, "asymmetry": 0.15, "Vzz_axis": "along c", "isotope": "87Sr", "quadrupole_coupling_size_MHz": 7.44, "highest_NQR_line_MHz": 1.24}, "Sr2": {"Vzz_1e21_V_per_m2": 6.52, "asymmetry": 0.1, "Vzz_axis": "along a", "isotope": "87Sr", "quadrupole_coupling_size_MHz": 48.1, "highest_NQR_line_MHz": 8.0}, "Sr3": {"Vzz_1e21_V_per_m2": 4.01, "asymmetry": 0.11, "Vzz_axis": "along b", "isotope": "87Sr", "quadrupole_coupling_size_MHz": 29.6, "highest_NQR_line_MHz": 4.92}, "Sr4": {"Vzz_1e21_V_per_m2": -2.62, "asymmetry": 0.09, "Vzz_axis": "along b", "isotope": "87Sr", "quadrupole_coupling_size_MHz": 19.4, "highest_NQR_line_MHz": 3.22}, "Sr5": {"Vzz_1e21_V_per_m2": -0.8, "asymmetry": 0.61, "Vzz_axis": "towards a neighbouring Si", "isotope": "87Sr", "quadrupole_coupling_size_MHz": 5.91, "highest_NQR_line_MHz": 0.954}, "Si1": {"Vzz_1e21_V_per_m2": -2.24, "asymmetry": 0.78}, "Si2": {"Vzz_1e21_V_per_m2": 3.78, "asymmetry": 0.42}, "Si3": {"Vzz_1e21_V_per_m2": -3.18, "asymmetry": 0.41}}}, "structure": {"cell": {"a": 4.82, "b": 12.894, "c": 18.033}, "sites": [["Sr", "2a", 0, 0, 0], ["Sr", "2c", 0.5, 0.5, 0], ["Sr", "4g", 0, 0.2916, 0], ["Sr", "4j", 0.5, 0, 0.3292], ["Sr", "8l", 0, 0.1661, 0.1877], ["Si", "4j", 0.5, 0, 0.1423], ["Si", "8l", 0, 0.1796, 0.3709], ["Si", "8l", 0, 0.3444, 0.4321]], "relaxed_in": "r²SCAN", "starting_structure": "a calculated one from the Materials Project"}, "ground_state": {"method": "r²SCAN", "program": "dft", "energy_above_hull_meV_per_atom": 48, "magnetic_order": "ferromagnetic", "kind_of_order_is_decided_in_this_method": false}, "notes_on_the_results": {"notes": ["At Si1, Si2 and Si3, a coarser mesh of k-points may change the gradient by up to a quarter, or by 0.04 × 10²¹ V/m² where it is small.", "The remaining notes are on the crystal's structure and ground state.", "The crystal lies 48 meV per atom above another structure of this formula, a measured one (COD 1538529) in space group Cmcm."]}, "run_times": {"this_property": ["r²SCAN single point with electric field gradients (20 atoms, 375 k-points, spin-polarised): 65 s on 16 vCPUs (Intel Xeon).", "r²SCAN single point with electric field gradients on a coarser k-mesh as a check (20 atoms, 160 k-points, spin-polarised): 2.0 min on 4 vCPUs (Intel Xeon).", "Together these used 25 vCPU-minutes."]}}